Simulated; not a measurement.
{"material": "amorphous P₀.₈Y₀.₂O₂.₃ on 3C-SiC", "family": "amorphous insulators on silicon, germanium and other cubic channels", "design": {"channel": "3C-SiC", "host": "P", "guest": "Y", "share": 0.2, "nitrogen": 0}, "what": "one periodic stack of amorphous P₀.₈Y₀.₂O₂.₃ and 3C-SiC(001), with two interfaces", "formula": "Y5C60O80P21Si70", "method": "A stack is periodic, with two abrupt interfaces on 3C-SiC(001), and has no native oxide, interlayer, hydrogen or fixed charge. Both of the channel's faces end in Si. The insulator has just enough extra anions to take the electrons of the faces' cut bonds. The insulator was melted and quenched between the faces by the learned potential PET-MAD, with every mass set to 25 u, under restraints that keep the channel whole, its back bonds free of anions, the anions apart and the film unpolarised. Then r²SCAN relaxed it for up to about eight steps at one k-point, with the channel's inner planes held, and lined up the two sides by the potentials at their atoms. The insulator's edges are medians over 6 cells of the glass alone, which PET-MAD quenched and r²SCAN relaxed. They are from PBE0 with 1/ε∞ of exact exchange, in one snapshot of PET-MAD's zero-point and 300 K vibrations. The channel's edges are HSE06's at r²SCAN's lattice, with the valence edge raised as spin–orbit coupling raises r²SCAN's. The code is our DFT code, but for the channel's lattice and spin–orbit shift and the glass's ε∞, which are VASP's.", "check_against_measurements": {"summary": "This method failed its check, against internal photoemission from one group on 12 channels and photoemission from seven groups on silicon. Between channels, a change in the insulator's conduction edge over the channel's valence edge was 0.68 eV off (root mean square), where 0.5 was allowed and predicting no change gives 0.70. A change of insulator was 0.69 eV off for electrons, against 0.64, and 0.87 for holes, against 0.92. Without silica, both were about twice as far off as predicting no change. Against internal photoemission, the conduction edges of insulators other than silica lay 0.5 eV too low on silicon, on average, and 0.5 eV too high on germanium. Barriers for holes were 0.7 eV too high on average, and Al₂O₃'s and HfO₂'s on silicon 0.9 to 2.3 eV too high. Nine of the alloy channels weren't compared, SiGe among them. The channel's gap, which the barrier for electrons subtracts, is unchecked, as are the density, the permittivity and the bonds.", "properties": {}}, "caveats": ["The potential feels no long-range field, and it sets where the ions near the interface end up, and so the interface's dipole. Melting eight pairs again in r²SCAN moved their mean barriers by up to 0.7 eV, and the standard errors leave that out.", "A stack has a gap if r²SCAN gives it over 0.3 eV at its one k-point. The others are averaged in, and the mean is unsound if they are the majority.", "By our own rule, a cell is partly crystallised if its cations' strongest Bragg peak is over half a perfect crystal's. Glassy ones have 0.15 to 0.4 of it, and some lie between.", "The hybrid's gaps of these glasses can miss those of real films by about 2 eV either way. Silica's is 9.9 eV against a measured 8.9 (Afanas'ev and Stesmans, 2000)."], "this_stack": {"electron_barrier_ev": 3.96, "hole_barrier_ev": 3.093, "r2scan_gap_at_one_k_point_ev": 2.453}, "mean_of_all_stacks": {"electron_barrier_ev": 3.968, "hole_barrier_ev": 3.085, "percent_with_a_gap": 80.0}, "partly_crystallised": false, "strongest_bragg_peak_of_the_cations": 0.351, "mean_atom_of_the_channel_faces": {"bonds_to_insulator_anions": 2.0, "bonds_to_insulator_cations": 0.0, "bonds_along_the_face": 0.0, "share_with_under_four_bonds": 0.0}, "largest_force_left_ev_angstrom": 0.349, "quench_ps": 13.8, "structure_from_learned_potential": {"lattice_angstrom": [[8.708, 4.354, 0.0], [-4.354, 8.708, 0.0], [0.0, 0.0, 34.257]], "sites_fractional": [["Si", 0.9816, 0.9951, 0.3783], ["Si", 0.266, 0.0787, 0.3843], ["Si", 0.1913, 0.3961, 0.3793], ["Si", 0.4739, 0.4826, 0.3798], ["Si", 0.405, 0.7957, 0.3827], ["Si", 0.699, 0.9034, 0.3802], ["Si", 0.6262, 0.2142, 0.3822], ["Si", 0.9088, 0.3039, 0.3788], ["Si", 0.8276, 0.6219, 0.3853], ["Si", 0.1147, 0.7046, 0.3784], ["C", 0.2474, 0.2401, 0.3515], ["C", 0.3461, 0.9471, 0.3509], ["C", 0.4516, 0.6451, 0.3508], ["C", 0.548, 0.3453, 0.3485], ["C", 0.6501, 0.0564, 0.3505], ["C", 0.7535, 0.752, 0.3501], ["C", 0.8496, 0.4595, 0.3517], ["C", 0.947, 0.1504, 0.3477], ["C", 0.0489, 0.8501, 0.3478], ["C", 0.1524, 0.5492, 0.3481], ["Si", 0.0991, 0.1972, 0.3173], ["Si", 0.1999, 0.9002, 0.3173], ["Si", 0.3019, 0.5995, 0.3172], ["Si", 0.3981, 0.2935, 0.3181], ["Si", 0.4973, 0.0025, 0.3192], ["Si", 0.602, 0.6977, 0.3188], ["Si", 0.6995, 0.4038, 0.3184], ["Si", 0.7979, 0.1013, 0.3169], ["Si", 0.8999, 0.7993, 0.3169], ["Si", 0.9996, 0.5025, 0.3176], ["C", 0.15, 0.05, 0.286], ["C", 0.45, 0.15, 0.286], ["C", 0.35, 0.45, 0.286], ["C", 0.65, 0.55, 0.286], ["C", 0.55, 0.85, 0.286], ["C", 0.85, 0.95, 0.286], ["C", 0.75, 0.25, 0.286], ["C", 0.05, 0.35, 0.286], ["C", 0.95, 0.65, 0.286], ["C", 0.25, 0.75, 0.286], ["Si", 0.0, 0.0, 0.2542], ["Si", 0.3, 0.1, 0.2542], ["Si", 0.2, 0.4, 0.2542], ["Si", 0.5, 0.5, 0.2542], ["Si", 0.4, 0.8, 0.2542], ["Si", 0.7, 0.9, 0.2542], ["Si", 0.6, 0.2, 0.2542], ["Si", 0.9, 0.3, 0.2542], ["Si", 0.8, 0.6, 0.2542], ["Si", 0.1, 0.7, 0.2542], ["C", 0.25, 0.25, 0.2224], ["C", 0.35, 0.95, 0.2224], ["C", 0.45, 0.65, 0.2224], ["C", 0.55, 0.35, 0.2224], ["C", 0.65, 0.05, 0.2224], ["C", 0.75, 0.75, 0.2224], ["C", 0.85, 0.45, 0.2224], ["C", 0.95, 0.15, 0.2224], ["C", 0.05, 0.85, 0.2224], ["C", 0.15, 0.55, 0.2224], ["Si", 0.1, 0.2, 0.1907], ["Si", 0.2, 0.9, 0.1907], ["Si", 0.3, 0.6, 0.1907], ["Si", 0.4, 0.3, 0.1907], ["Si", 0.5, 1.0, 0.1907], ["Si", 0.6, 0.7, 0.1907], ["Si", 0.7, 0.4, 0.1907], ["Si", 0.8, 0.1, 0.1907], ["Si", 0.9, 0.8, 0.1907], ["Si", 1.0, 0.5, 0.1907], ["C", 0.15, 0.05, 0.1589], ["C", 0.45, 0.15, 0.1589], ["C", 0.35, 0.45, 0.1589], ["C", 0.65, 0.55, 0.1589], ["C", 0.55, 0.85, 0.1589], ["C", 0.85, 0.95, 0.1589], ["C", 0.75, 0.25, 0.1589], ["C", 0.05, 0.35, 0.1589], ["C", 0.95, 0.65, 0.1589], ["C", 0.25, 0.75, 0.1589], ["Si", 0.0, 0.0, 0.1271], ["Si", 0.3, 0.1, 0.1271], ["Si", 0.2, 0.4, 0.1271], ["Si", 0.5, 0.5, 0.1271], ["Si", 0.4, 0.8, 0.1271], ["Si", 0.7, 0.9, 0.1271], ["Si", 0.6, 0.2, 0.1271], ["Si", 0.9, 0.3, 0.1271], ["Si", 0.8, 0.6, 0.1271], ["Si", 0.1, 0.7, 0.1271], ["C", 0.25, 0.25, 0.0953], ["C", 0.35, 0.95, 0.0953], ["C", 0.45, 0.65, 0.0953], ["C", 0.55, 0.35, 0.0953], ["C", 0.65, 0.05, 0.0953], ["C", 0.75, 0.75, 0.0953], ["C", 0.85, 0.45, 0.0953], ["C", 0.95, 0.15, 0.0953], ["C", 0.05, 0.85, 0.0953], ["C", 0.15, 0.55, 0.0953], ["Si", 0.1017, 0.1983, 0.0645], ["Si", 0.1995, 0.8992, 0.0643], ["Si", 0.296, 0.5992, 0.0621], ["Si", 0.3975, 0.3012, 0.0635], ["Si", 0.5008, 0.0008, 0.064], ["Si", 0.6031, 0.7031, 0.0622], ["Si", 0.7005, 0.4032, 0.0639], ["Si", 0.7972, 0.1001, 0.0639], ["Si", 0.8973, 0.7993, 0.062], ["Si", 0.0051, 0.4989, 0.0627], ["C", 0.1498, 0.0486, 0.0334], ["C", 0.4494, 0.1508, 0.0332], ["C", 0.3444, 0.4486, 0.0288], ["C", 0.6548, 0.5532, 0.0297], ["C", 0.5511, 0.8548, 0.0305], ["C", 0.8414, 0.9519, 0.0297], ["C", 0.7488, 0.2525, 0.0335], ["C", 0.0543, 0.3443, 0.0315], ["C", 0.9575, 0.6472, 0.0295], ["C", 0.247, 0.7525, 0.031], ["Si", 0.9958, 0.0112, 0.0024], ["Si", 0.3048, 0.0852, 0.0026], ["Si", 0.2033, 0.365, 0.9967], ["Si", 0.4996, 0.5053, 0.9997], ["Si", 0.4006, 0.7985, 0.0008], ["Si", 0.6825, 0.9315, 0.9954], ["Si", 0.5943, 0.2174, 0.0027], ["Si", 0.901, 0.2904, 0.0025], ["Si", 0.8162, 0.5748, 0.9981], ["Si", 0.0955, 0.7313, 0.9971], ["O", 0.1646, 0.1492, 0.8527], ["O", 0.4877, 0.7853, 0.797], ["O", 0.7738, 0.2533, 0.4028], ["O", 0.1357, 0.5974, 0.8351], ["O", 0.6013, 0.7429, 0.523], ["O", 0.6424, 0.2557, 0.5398], ["O", 0.3253, 0.9573, 0.8304], ["O", 0.5947, 0.471, 0.412], ["O", 0.1765, 0.2727, 0.6042], ["O", 0.343, 0.9616, 0.6696], ["O", 0.3275, 0.3021, 0.5463], ["Y", 0.7441, 0.2068, 0.6561], ["O", 0.1823, 0.3658, 0.4873], ["O", 0.8293, 0.7972, 0.8975], ["O", 0.043, 0.8767, 0.9781], ["P", 0.9705, 0.0794, 0.692], ["Y", 0.9477, 0.7232, 0.8464], ["O", 0.4333, 0.591, 0.653], ["P", 0.6104, 0.5837, 0.4449], ["O", 0.2567, 0.5367, 0.8993], ["O", 0.5473, 0.3579, 0.9785], ["P", 0.0889, 0.8994, 0.7602], ["O", 0.5508, 0.8622, 0.3997], ["O", 0.4, 0.1331, 0.6014], ["O", 0.1369, 0.3927, 0.6678], ["P", 0.0803, 0.2747, 0.6418], ["O", 0.1144, 0.041, 0.4035], ["P", 0.6441, 0.8444, 0.8121], ["O", 0.1006, 0.1356, 0.664], ["P", 0.1629, 0.0152, 0.8346], ["Y", 0.5785, 0.4837, 0.5384], ["O", 0.3704, 0.4707, 0.8344], ["P", 0.8298, 0.706, 0.571], ["O", 0.9423, 0.7011, 0.6053], ["O", 0.7204, 0.1257, 0.5989], ["P", 0.1271, 0.5476, 0.9264], ["O", 0.3977, 0.2211, 0.4825], ["O", 0.9496, 0.1513, 0.9785], ["P", 0.7348, 0.7339, 0.9274], ["O", 0.0495, 0.3502, 0.4024], ["Y", 0.0311, 0.9563, 0.528], ["O", 0.6325, 0.631, 0.9161], ["O", 0.1394, 0.4234, 0.9549], ["P", 0.248, 0.3823, 0.7048], ["O", 0.1558, 0.6663, 0.9562], ["O", 0.9016, 0.2069, 0.7072], ["P", 0.4632, 0.1159, 0.4522], ["P", 0.7079, 0.1249, 0.5551], ["O", 0.5534, 0.0146, 0.4696], ["O", 0.4361, 0.8237, 0.5743], ["P", 0.0846, 0.7854, 0.6115], ["O", 0.98, 0.6587, 0.4032], ["O", 0.9386, 0.3017, 0.6285], ["O", 0.2582, 0.5291, 0.7172], ["O", 0.5286, 0.2115, 0.4207], ["O", 0.6496, 0.5046, 0.4813], ["O", 0.671, 0.856, 0.9532], ["P", 0.5849, 0.8427, 0.5549], ["O", 0.0857, 0.8956, 0.8518], ["O", 0.8443, 0.9476, 0.404], ["O", 0.5573, 0.8791, 0.8544], ["O", 0.118, 0.7759, 0.6537], ["O", 0.4063, 0.3981, 0.6057], ["O", 0.8767, 0.0062, 0.6643], ["O", 0.6411, 0.084, 0.9779], ["P", 0.2734, 0.5641, 0.8522], ["O", 0.2163, 0.8275, 0.7456], ["O", 0.52, 0.8382, 0.7075], ["O", 0.3384, 0.0634, 0.4278], ["O", 0.1305, 0.0219, 0.7883], ["P", 0.4669, 0.4425, 0.6487], ["O", 0.0698, 0.9202, 0.5904], ["O", 0.4851, 0.669, 0.4447], ["O", 0.2606, 0.2207, 0.9778], ["P", 0.4179, 0.8328, 0.8361], ["O", 0.7465, 0.6493, 0.4274], ["P", 0.2549, 0.2508, 0.5048], ["O", 0.3852, 0.3486, 0.6781], ["O", 0.5953, 0.9984, 0.5473], ["O", 0.8547, 0.426, 0.9783], ["O", 0.9811, 0.8127, 0.7782], ["O", 0.6137, 0.3979, 0.6487], ["O", 0.3735, 0.5971, 0.5439], ["O", 0.8394, 0.0784, 0.5347], ["O", 0.0395, 0.9848, 0.7223], ["O", 0.1824, 0.1172, 0.5138], ["Y", 0.3009, 0.7334, 0.6933], ["O", 0.8325, 0.679, 0.9621], ["O", 0.571, 0.0899, 0.685], ["O", 0.2073, 0.6998, 0.5906], ["O", 0.3309, 0.4408, 0.4025], ["O", 0.707, 0.8091, 0.5862], ["P", 0.3332, 0.2603, 0.5905], ["O", 0.767, 0.5658, 0.568], ["O", 0.3458, 0.7208, 0.859], ["P", 0.4813, 0.9685, 0.6877], ["O", 0.6849, 0.9688, 0.7917], ["O", 0.7368, 0.7251, 0.8193], ["O", 0.899, 0.7685, 0.5361], ["O", 0.9997, 0.563, 0.9038], ["O", 0.2209, 0.2662, 0.7299], ["O", 0.2536, 0.7526, 0.4025], ["P", 0.3097, 0.7313, 0.5545], ["O", 0.3517, 0.944, 0.9785], ["O", 0.2302, 0.8167, 0.5263], ["O", 0.4464, 0.6519, 0.9792]]}, "structure_after_r2scan": {"lattice_angstrom": [[8.708, 4.354, 0.0], [-4.354, 8.708, 0.0], [0.0, 0.0, 34.257]], "sites_fractional": [["Si", 0.9829, 0.9944, 0.3777], ["Si", 0.2628, 0.0906, 0.3832], ["Si", 0.19, 0.397, 0.3785], ["Si", 0.4726, 0.4826, 0.3815], ["Si", 0.4033, 0.7992, 0.3812], ["Si", 0.6977, 0.9, 0.3796], ["Si", 0.6286, 0.2082, 0.3846], ["Si", 0.9104, 0.3044, 0.3783], ["Si", 0.8297, 0.6189, 0.3842], ["Si", 0.1151, 0.7048, 0.3782], ["C", 0.2441, 0.2435, 0.3498], ["C", 0.3467, 0.9531, 0.3518], ["C", 0.4519, 0.6447, 0.3513], ["C", 0.5469, 0.3428, 0.3511], ["C", 0.6498, 0.055, 0.3509], ["C", 0.7537, 0.7497, 0.35], ["C", 0.8509, 0.4591, 0.3513], ["C", 0.9476, 0.1504, 0.3476], ["C", 0.0494, 0.8495, 0.3476], ["C", 0.1518, 0.5501, 0.3478], ["Si", 0.0979, 0.1978, 0.3167], ["Si", 0.1999, 0.9015, 0.3174], ["Si", 0.302, 0.599, 0.3173], ["Si", 0.3983, 0.2944, 0.3184], ["Si", 0.4982, 0.0036, 0.3192], ["Si", 0.6021, 0.697, 0.3188], ["Si", 0.6989, 0.4024, 0.3191], ["Si", 0.7976, 0.1012, 0.3172], ["Si", 0.9002, 0.799, 0.3169], ["Si", 0.9997, 0.5029, 0.3173], ["C", 0.15, 0.05, 0.286], ["C", 0.45, 0.15, 0.286], ["C", 0.35, 0.45, 0.286], ["C", 0.65, 0.55, 0.286], ["C", 0.55, 0.85, 0.286], ["C", 0.85, 0.95, 0.286], ["C", 0.75, 0.25, 0.286], ["C", 0.05, 0.35, 0.286], ["C", 0.95, 0.65, 0.286], ["C", 0.25, 0.75, 0.286], ["Si", 0.0, 0.0, 0.2542], ["Si", 0.3, 0.1, 0.2542], ["Si", 0.2, 0.4, 0.2542], ["Si", 0.5, 0.5, 0.2542], ["Si", 0.4, 0.8, 0.2542], ["Si", 0.7, 0.9, 0.2542], ["Si", 0.6, 0.2, 0.2542], ["Si", 0.9, 0.3, 0.2542], ["Si", 0.8, 0.6, 0.2542], ["Si", 0.1, 0.7, 0.2542], ["C", 0.25, 0.25, 0.2224], ["C", 0.35, 0.95, 0.2224], ["C", 0.45, 0.65, 0.2224], ["C", 0.55, 0.35, 0.2224], ["C", 0.65, 0.05, 0.2224], ["C", 0.75, 0.75, 0.2224], ["C", 0.85, 0.45, 0.2224], ["C", 0.95, 0.15, 0.2224], ["C", 0.05, 0.85, 0.2224], ["C", 0.15, 0.55, 0.2224], ["Si", 0.1, 0.2, 0.1907], ["Si", 0.2, 0.9, 0.1907], ["Si", 0.3, 0.6, 0.1907], ["Si", 0.4, 0.3, 0.1907], ["Si", 0.5, 1.0, 0.1907], ["Si", 0.6, 0.7, 0.1907], ["Si", 0.7, 0.4, 0.1907], ["Si", 0.8, 0.1, 0.1907], ["Si", 0.9, 0.8, 0.1907], ["Si", 1.0, 0.5, 0.1907], ["C", 0.15, 0.05, 0.1589], ["C", 0.45, 0.15, 0.1589], ["C", 0.35, 0.45, 0.1589], ["C", 0.65, 0.55, 0.1589], ["C", 0.55, 0.85, 0.1589], ["C", 0.85, 0.95, 0.1589], ["C", 0.75, 0.25, 0.1589], ["C", 0.05, 0.35, 0.1589], ["C", 0.95, 0.65, 0.1589], ["C", 0.25, 0.75, 0.1589], ["Si", 0.0, 0.0, 0.1271], ["Si", 0.3, 0.1, 0.1271], ["Si", 0.2, 0.4, 0.1271], ["Si", 0.5, 0.5, 0.1271], ["Si", 0.4, 0.8, 0.1271], ["Si", 0.7, 0.9, 0.1271], ["Si", 0.6, 0.2, 0.1271], ["Si", 0.9, 0.3, 0.1271], ["Si", 0.8, 0.6, 0.1271], ["Si", 0.1, 0.7, 0.1271], ["C", 0.25, 0.25, 0.0953], ["C", 0.35, 0.95, 0.0953], ["C", 0.45, 0.65, 0.0953], ["C", 0.55, 0.35, 0.0953], ["C", 0.65, 0.05, 0.0953], ["C", 0.75, 0.75, 0.0953], ["C", 0.85, 0.45, 0.0953], ["C", 0.95, 0.15, 0.0953], ["C", 0.05, 0.85, 0.0953], ["C", 0.15, 0.55, 0.0953], ["Si", 0.1021, 0.1979, 0.0645], ["Si", 0.1996, 0.8989, 0.0643], ["Si", 0.2966, 0.599, 0.0623], ["Si", 0.3978, 0.3004, 0.0636], ["Si", 0.5013, 0.0004, 0.064], ["Si", 0.6034, 0.7027, 0.0622], ["Si", 0.7009, 0.4026, 0.0639], ["Si", 0.7971, 0.0998, 0.0639], ["Si", 0.8975, 0.7992, 0.062], ["Si", 0.005, 0.4986, 0.0628], ["C", 0.15, 0.0479, 0.0336], ["C", 0.4497, 0.1503, 0.0335], ["C", 0.3449, 0.4482, 0.0293], ["C", 0.6555, 0.5524, 0.0301], ["C", 0.5524, 0.8544, 0.0306], ["C", 0.8418, 0.9518, 0.0302], ["C", 0.749, 0.2518, 0.0338], ["C", 0.055, 0.3441, 0.0317], ["C", 0.9569, 0.6471, 0.0296], ["C", 0.2481, 0.752, 0.0315], ["Si", 0.9961, 0.0097, 0.0028], ["Si", 0.3053, 0.0843, 0.003], ["Si", 0.2053, 0.3637, 0.9977], ["Si", 0.5001, 0.5043, 0.0004], ["Si", 0.4014, 0.7982, 0.0013], ["Si", 0.6849, 0.9322, 0.9961], ["Si", 0.5946, 0.2167, 0.0031], ["Si", 0.9018, 0.2888, 0.0031], ["Si", 0.8163, 0.5731, 0.9985], ["Si", 0.0965, 0.7303, 0.9983], ["O", 0.1905, 0.1578, 0.8565], ["O", 0.5116, 0.7866, 0.8056], ["O", 0.7765, 0.2581, 0.4027], ["O", 0.1847, 0.6204, 0.8396], ["O", 0.6699, 0.7156, 0.5301], ["O", 0.7143, 0.2342, 0.5452], ["O", 0.3624, 0.9704, 0.842], ["O", 0.5774, 0.4666, 0.4179], ["O", 0.2362, 0.211, 0.6124], ["O", 0.4028, 0.9284, 0.6783], ["O", 0.4017, 0.2678, 0.5581], ["Y", 0.7885, 0.1784, 0.6614], ["O", 0.2207, 0.3801, 0.5147], ["O", 0.8526, 0.8038, 0.9004], ["O", 0.0423, 0.8743, 0.9789], ["P", 0.0094, 0.0491, 0.6993], ["Y", 0.9796, 0.724, 0.8519], ["O", 0.4872, 0.5681, 0.6667], ["P", 0.6246, 0.5729, 0.4499], ["O", 0.2825, 0.5421, 0.9045], ["O", 0.5479, 0.3577, 0.9793], ["P", 0.1294, 0.8836, 0.7695], ["O", 0.5506, 0.8546, 0.4004], ["O", 0.4855, 0.1235, 0.6162], ["O", 0.1993, 0.3504, 0.6729], ["P", 0.1358, 0.2309, 0.6488], ["O", 0.1172, 0.0367, 0.4028], ["P", 0.6743, 0.8436, 0.8154], ["O", 0.1466, 0.0962, 0.6735], ["P", 0.1961, 0.0179, 0.8424], ["Y", 0.6538, 0.4688, 0.5408], ["O", 0.4197, 0.4941, 0.842], ["P", 0.9031, 0.6853, 0.5773], ["O", 0.013, 0.6758, 0.6123], ["O", 0.7806, 0.0959, 0.6042], ["P", 0.1436, 0.5478, 0.9276], ["O", 0.4205, 0.2434, 0.4862], ["O", 0.9499, 0.1499, 0.9793], ["P", 0.7448, 0.7409, 0.9266], ["O", 0.0505, 0.3495, 0.4022], ["Y", 0.1092, 0.9397, 0.5391], ["O", 0.6378, 0.6524, 0.9104], ["O", 0.1483, 0.4227, 0.9552], ["P", 0.2927, 0.3517, 0.7139], ["O", 0.159, 0.6664, 0.9576], ["O", 0.9418, 0.1796, 0.7127], ["P", 0.4468, 0.1211, 0.4548], ["P", 0.7779, 0.1028, 0.5604], ["O", 0.465, 0.9888, 0.4736], ["O", 0.5121, 0.8051, 0.5827], ["P", 0.1528, 0.761, 0.6214], ["O", 0.9806, 0.6595, 0.4029], ["O", 0.9961, 0.2622, 0.6347], ["O", 0.2853, 0.5003, 0.7251], ["O", 0.5649, 0.1733, 0.4282], ["O", 0.6884, 0.4829, 0.4816], ["O", 0.6826, 0.8587, 0.9537], ["P", 0.6573, 0.8199, 0.5611], ["O", 0.1188, 0.9008, 0.8606], ["O", 0.8429, 0.9479, 0.4021], ["O", 0.6007, 0.895, 0.8584], ["O", 0.1752, 0.7493, 0.6642], ["O", 0.43, 0.3792, 0.6211], ["O", 0.9184, 0.9737, 0.6716], ["O", 0.6408, 0.0834, 0.9785], ["P", 0.3168, 0.5824, 0.8591], ["O", 0.2557, 0.81, 0.755], ["O", 0.5684, 0.8073, 0.7204], ["O", 0.323, 0.1401, 0.426], ["O", 0.1716, 0.0098, 0.7955], ["P", 0.5131, 0.4188, 0.6608], ["O", 0.1385, 0.8981, 0.6017], ["O", 0.5142, 0.6675, 0.4603], ["O", 0.261, 0.2196, 0.9786], ["P", 0.4555, 0.8448, 0.8455], ["O", 0.749, 0.6356, 0.4262], ["P", 0.3, 0.2547, 0.5186], ["O", 0.4438, 0.3283, 0.6936], ["O", 0.6695, 0.9724, 0.5491], ["O", 0.857, 0.4243, 0.9791], ["O", 0.0203, 0.8, 0.7879], ["O", 0.6574, 0.369, 0.6558], ["O", 0.4471, 0.5746, 0.5558], ["O", 0.9128, 0.0584, 0.542], ["O", 0.0723, 0.9591, 0.7314], ["O", 0.2325, 0.1161, 0.5232], ["Y", 0.3487, 0.7048, 0.7061], ["O", 0.8286, 0.6677, 0.9607], ["O", 0.631, 0.0531, 0.6947], ["O", 0.284, 0.6821, 0.6028], ["O", 0.3265, 0.4415, 0.4026], ["O", 0.779, 0.7883, 0.5924], ["P", 0.3963, 0.2332, 0.6027], ["O", 0.8403, 0.5458, 0.5727], ["O", 0.386, 0.7373, 0.8709], ["P", 0.5383, 0.9346, 0.6981], ["O", 0.7112, 0.9589, 0.7905], ["O", 0.7662, 0.7248, 0.8234], ["O", 0.9739, 0.7526, 0.5436], ["O", 0.0226, 0.561, 0.9021], ["O", 0.2608, 0.2368, 0.739], ["O", 0.2554, 0.7521, 0.4022], ["P", 0.3828, 0.7096, 0.5655], ["O", 0.352, 0.9432, 0.9791], ["O", 0.3003, 0.7948, 0.538], ["O", 0.449, 0.6513, 0.9799]]}, "definitions": "The barrier for holes is the channel's valence edge less the insulator's, and that for electrons is the insulator's conduction edge less the channel's. By our own rule, the glass's valence edge passes over one filled level for every 20 anions, which in oxides usually puts it 0.2 to 0.7 eV under the highest, and with nitrogen can put it further. Its conduction edge passes over up to as many empty levels that are spread over fewer than ten atoms.", "run_times": ["r²SCAN and HSE06 on the channel's crystal in our DFT code (8 atoms): 9 s on 16 vCPUs (AMD EPYC).", "melt, quench and vibrations of the glass with PET-MAD, 6 runs (112 atoms): 2,803 to 3,543 s each on 4 vCPUs (AMD EPYC).", "r²SCAN relaxation of the glass in our DFT code, 6 runs (112 atoms): 217 to 678 s each on 16 vCPUs (AMD EPYC).", "levels of the glass in our DFT code, once with HSE06 and twice with dielectric-dependent PBE0, 6 runs (112 atoms): 293 to 518 s each on 16 vCPUs (AMD EPYC, Intel Xeon).", "melt and quench of the insulator on the channel with PET-MAD, 10 runs (236 atoms): 594 to 3,563 s each on 16 vCPUs (AMD EPYC, Intel Xeon).", "r²SCAN relaxation of the stack in our DFT code, 10 runs (236 atoms): 132 to 321 s each on 16 vCPUs (AMD EPYC)."]}